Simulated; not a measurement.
{"formula": "Na3MnRh2S6", "space_group": "C2/m", "property": "electric field gradients and quadrupole couplings", "method": {"name": "r²SCAN", "program": "dft", "known_error": "In our tests on 74 crystals, none a known magnet or with a U, 83 quadrupole couplings lay typically 10% from the measured ones, but small ones can be far off, and in four salts with nearly degenerate d orbitals Fe's Mössbauer splittings were mostly 1.6 to 3 times too large."}, "notes": ["The gradients are for atoms at rest. Vzz is the tensor's principal value of largest size. A coupling is the size of eQVzz/h, for the isotope's tabulated quadrupole moment Q (Stone, IAEA, INDC(NDS)-0833, 2021). A site's number counts its element's sites in the structure's order.", "The gradients are those of the magnetic state, whose order, uneven filling of the orbitals or slight distortion can give a site a gradient or an asymmetry that the structure's symmetry forbids. Where it makes a site's atoms differ, the largest is given. An NQR line leaves out the hyperfine field of that order, which would split it.", "The remaining notes are on the crystal's structure and ground state.", "r²SCAN can choose the wrong magnetic order, or give one to a crystal that really has none."], "caution": "The crystal's structure or ground state is in some doubt; see the notes after the results.", "structure": {"cell": {"a": 6.285, "b": 10.718, "c": 6.735, "beta": 108.7}, "sites": [["Na", "2a", 0, 0, 0], ["Na", "4g", 0, 0.3347, 0], ["Mn", "2d", 0, 0.5, 0.5], ["Rh", "4h", 0, 0.1666, 0.5], ["S", "4i", 0.2177, 0, 0.7056], ["S", "8j", 0.236, 0.3326, 0.6916]], "relaxed_in": "r²SCAN", "starting_structure": "a calculated one from the Alexandria database"}, "values": {"sites": {"Na1": {"Vzz_1e21_V_per_m2": -1.06, "asymmetry": 0.25, "Vzz_axis": "towards a neighbouring S", "isotope": "23Na", "quadrupole_coupling_size_MHz": 2.67, "highest_NQR_line_MHz": 1.35}, "Na2": {"Vzz_1e21_V_per_m2": -0.38, "asymmetry": 0.79, "Vzz_axis": "at 41° to its shortest bond (to S)", "isotope": "23Na", "quadrupole_coupling_size_MHz": 0.965, "highest_NQR_line_MHz": 0.53}, "Mn": {"Vzz_1e21_V_per_m2": -4.25, "asymmetry": 0.4, "isotope": "55Mn", "quadrupole_coupling_size_MHz": 33.9, "highest_NQR_line_MHz": 9.87}, "Rh": {"Vzz_1e21_V_per_m2": 1.58, "asymmetry": 0.67}, "S1": {"Vzz_1e21_V_per_m2": -9.06, "asymmetry": 0.38, "isotope": "33S", "quadrupole_coupling_size_MHz": 15.2, "highest_NQR_line_MHz": 7.78}, "S2": {"Vzz_1e21_V_per_m2": -3.81, "asymmetry": 0.78, "isotope": "33S", "quadrupole_coupling_size_MHz": 6.4, "highest_NQR_line_MHz": 3.51}}}, "ground_state": {"method": "r²SCAN", "program": "dft", "energy_above_hull_meV_per_atom": 27, "magnetic_order": "antiferromagnetic"}, "notes_on_the_results": {"notes": ["The remaining notes are on the crystal's structure and ground state.", "Calculated moments can open a gap as narrow as this crystal's in one that is really a metal, as r²SCAN's do in TaSe₂, though a real gap may also be wider."]}, "run_times": {"this_property": ["r²SCAN single point with electric field gradients (24 atoms, 256 k-points, spin-polarised): 65 s on 16 vCPUs (Intel Xeon)."]}}